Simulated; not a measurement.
{"formula": "UN2", "space_group": "Fm-3m", "property": "elastic stiffness", "method": {"name": "r²SCAN, from the stresses under strains of about 1% with the atoms relaxed, at 0 K", "program": "dft", "known_error": "In our tests of r²SCAN on semiconductors and insulators without moments, the bulk modulus was typically 6% from the measured one (167 crystals), and the shear modulus 4%, mostly too high (57)."}, "notes": ["The constants are the independent ones, in Voigt's notation.", "The first three moduli are a polycrystal's, as Hill's means of Reuss's and Voigt's bounds, and they give the sound speeds and the Debye temperature. The hydrostatic bulk modulus is a single crystal's, in the limit of zero pressure. The minimum conductivity is Cahill's estimate of what vibrations alone would carry in the same solid fully disordered, at high temperature, and isn't the crystal's.", "An elastically stable crystal can still have unstable vibrations.", "The values leave out spin–orbit coupling.", "The remaining notes are on the crystal's structure and ground state.", "In our tests against measurement, r²SCAN bound U₂N₃ too strongly, by 0.12 to 0.15 eV per atom, though it had UN's formation energy right."], "structure": {"cell": {"a": 5.264}, "sites": [["U", "4a", 0, 0, 0], ["N", "8c", 0.25, 0.25, 0.25]], "relaxed_in": "r²SCAN", "starting_structure": "a measured one from the Crystallography Open Database"}, "values": {"bulk_modulus_GPa": 270, "shear_modulus_GPa": 102, "young_modulus_GPa": 272, "poisson_ratio": 0.33, "elastically_stable": true, "elastic_constants_GPa": {"C11": 529, "C12": 141, "C44": 64.5}, "density_g_per_cm3": 12.1, "hydrostatic_bulk_modulus_GPa": 270, "bulk_modulus_bounds_GPa": [270, 270], "shear_modulus_bounds_GPa": [88.1, 116], "universal_anisotropy_index": 1.6, "bulk_over_shear_modulus": 2.64, "young_moduli_along_x_y_z_GPa": [470, 470, 470], "linear_compressibilities_along_x_y_z_per_TPa": [1.23, 1.23, 1.23], "longitudinal_sound_speed_km_per_s": 5.79, "transverse_sound_speed_km_per_s": 2.91, "mean_sound_speed_km_per_s": 3.26, "debye_temperature_K": 422, "minimum_lattice_thermal_conductivity_W_per_m_K": 1.2}, "measured": ["Measured: density 11.799 g/cm³ (X-ray density).", "Measured: density 11.73 g/cm³ (cubic, theoretical (full) density).", "Measured: density 11.73 g/cm³ (face-centred cubic)."], "ground_state": {"method": "r²SCAN", "program": "dft", "energy_above_hull_meV_per_atom": 0, "magnetic_order": "none"}, "notes_on_the_results": {"notes": ["The remaining notes are on the crystal's structure and ground state.", "At its size, the gap in r²SCAN is typically 20 to 40% too narrow, by our tests, and can be under half the real one."]}, "run_times": {"this_property": ["r²SCAN relaxation in a fixed cell for the elastic constants, 2 runs (3 atoms, 11×11×11 k-mesh, 3 steps): 17 to 26 s each on 4 vCPUs (AMD EPYC)."]}}